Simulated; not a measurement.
{"formula": "Na2AuP", "space_group": "Cmcm", "property": "refractive index and optical absorption", "method": {"name": "r²SCAN by independent particles, moved to HSE06's gap, without excitons, local fields, phonons or spin–orbit coupling", "program": "dft", "known_error": "In our tests on 54 crystals with direct gaps over 1.2 eV, it missed the refractive index measured below the gap by 3% on average, while Abbe numbers were about a quarter too high, and absorption near the edge was often only half the measured."}, "notes": ["If p, d or f levels of Au form a band edge, spin–orbit coupling mixes them, which can brighten a weak or forbidden transition, though not one that parity forbids, and can shrink the spread between polarisations.", "Coordinates of k are in the reciprocal axes of the conventional cell.", "The remaining notes are on the crystal's structure and ground state.", "With spin–orbit coupling a gap in r²SCAN is usually too narrow, so it needn't be nearer the real one than the gap without."], "caution": "Some of these results are doubtful; see the notes after them.", "values": {"refractive_index_at_long_wavelengths": 3.28, "electronic_permittivity": 11.1, "refractive_index_at_589_nm": 2.62, "refractive_index_at_589_nm_by_polarisation": {"along a": 2.81, "along b": 3.52, "along c": 1.54}, "birefringence_at_long_wavelengths": 1.477, "birefringence_at_589_nm": 1.977, "abbe_number": null, "onset_of_direct_absorption_at_1_per_μm_eV": 1.04, "onset_above_band_gap_eV": 0.27, "onset_of_direct_absorption_at_10_per_μm_eV": 1.39, "direct_absorption_at_589_nm_per_μm": 27, "efficiency_of_an_ideal_solar_cell_0.5_μm_thick_by_direct_absorption_percent": 21.5}, "structure": {"cell": {"a": 8.644, "b": 6.858, "c": 5.755}, "sites": [["Na", "8g", 0.1785, 0.3526, 0.25], ["Au", "4a", 0, 0, 0], ["P", "4c", 0, 0.7194, 0.25]], "relaxed_in": "r²SCAN", "starting_structure": "a calculated one, made by putting other elements into a structure from the Materials Project or the Crystallography Open Database and relaxing it with the learned potential PET-OMat"}, "ground_state": {"method": "r²SCAN", "program": "dft", "energy_above_hull_meV_per_atom": 0, "magnetic_order": "none"}, "notes_on_the_results": {"notes": ["Every transition is moved up by 0.25 eV, which makes the least direct gap 0.81 eV, as in HSE06. The band gap in HSE06 is 0.76 eV, and without phonons nothing is absorbed between the two.", "The transition across r²SCAN's least direct gap, at the zone-boundary point k = (1, 0, 0), is weak: its Kane energy 2|p|²/m is 0.60 eV, as a mean over polarisations (1.8 along a, 0.00 along b and 0.00 along c). The first transition at that point whose mean Kane energy is 1 eV or more lies 0.33 eV higher.", "Some polarisation reaches 1 per μm at 0.85 eV, and at 1.40 eV all of them do, a spread of 0.55 eV. By axis, it is first reached at 0.85 eV along a, 1.40 eV along b and 1.10 eV along c.", "Up to 8 eV, the mean ε₂, smoothed by 0.1 eV, has peaks of 16 at 1.6 eV and 11 at 3.9 eV.", "Light of 589 nm lies above the direct gap, so the index there is the real part of a complex one, which we haven't tested and which can change fast with the wavelength. The mean index rises by 0.3383 from 656 to 486 nm, for an Abbe number of 4.8, which doesn't count, since the crystal absorbs at or near those wavelengths.", "The mean indices, the absorption, its onsets and the efficiency are from n and k averaged over the three principal polarisations, whose permittivities are the eigenvalues of the complex tensor. The electronic permittivity is the mean of those eigenvalues in the static limit, and so needn't be the mean index squared. At 589 nm the three polarisations have indices of 1.54, 2.81 and 3.52, and coefficients 4πk/λ of 60, 5.5 and 16 per μm. Where the polarisations differ much, a real film or powder can be far from their mean, depending on its grains' size and orientation. Strong transitions at lower photon energies push at least one polarisation's ε₁ near or below zero there. Local fields and those transitions' lifetimes would move and weaken that resonance, so the values at this wavelength are only rough.", "Sunlight (AM1.5G) offers 56.8 mA/cm² above the band gap of 0.76 eV, of which a film 500 nm thick on a mirror, with no reflection at its front, absorbs 48.7. With only the radiative loss of a perfect absorber with that gap, a film's efficiency would be 21.5%.", "Spin–orbit coupling, which is left out, narrows the least direct gap by 0.08 eV, and may move the onsets by as much.", "The onsets share the error of HSE06's gap. In our tests on 27 semiconductors to which it gave under 1 eV, HSE06 missed the measured gap by 0.2 eV on average.", "The remaining notes are on the crystal's structure and ground state.", "At its size, the gap in r²SCAN is typically 20 to 40% too narrow, by our tests, and can be under half the real one."]}, "run_times": {"this_property": ["HSE06 single point with band energies (8 atoms, 108 k-points, bands at 2 k-points): 17 s on 16 vCPUs (AMD EPYC).", "r²SCAN single point with independent-particle optics (8 atoms, 192 k-points, 96-point k-mesh for the optics, 75 bands, k·p interpolation between the k-points): 41 s on 4 vCPUs (AMD EPYC).", "r²SCAN single point with independent-particle optics (8 atoms, 192 k-points, 1 k-point for the optics, 13 empty bands): 11 s on 4 vCPUs (Intel Xeon).", "Together these used 8.0 vCPU-minutes."]}}